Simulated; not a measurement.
{"step": "SiH2I2* → SiHI2* + H*", "covered_by": "PF3*, 7 in the cell, or 4.4 a nm²", "face": "PtSi(011)", "about": "Part of a network of reactions for the thermal atomic layer deposition of PtSi on itself. The slab was cut from the crystal at rev-vdW-DF2's lattice (a = 5.657, b = 3.626, c = 5.967 Å), and is 8.2 Å thick, with its lowest 50% of atoms held and Si outermost. In rev-vdW-DF2 it had the lowest surface energy of 37 endings of 9 low-index faces that aren't polar, each in its smallest cell, at chemical potentials midway between those of the film's equilibria with its two neighbouring solids. In rev-vdW-DF2's tests of this slab with Cl, CO and an adatom, a finer k-mesh than the energies' moved an energy of adsorption by up to 0.02 eV (1.4%), and more held layers by 0.11 eV (9.7%), where the percentages are of those energies' mean size.", "method": "Plane-wave PAW DFT in our DFT code. rev-vdW-DF2 made the structures and vibrations, from starts that learned potentials proposed, and r²SCAN+rVV10, optB88-vdW and RPBE are single points on those structures. optB88-vdW is close kin to rev-vdW-DF2, so their agreement shows little. RPBE has no dispersion, so it binds large fragments too weakly, to the slab and to each other. A star marks what is adsorbed. Energies are electronic, with no zero-point energy unless they say so. PET-MAD ran with D3 dispersion. The slab is Pt48Si48, with its lowest 48 atoms held, in a cell of 1.58 nm² by 27.5 Å, with a dipole correction. Its k-mesh is 2×2 shifted for structures and 2×2 shifted for energies, which are extrapolated from a Gaussian smearing of 0.2 eV. Each energy had a search for lower electronic states. rev-vdW-DF2's also tested for a magnet, and the other methods have spin only where it found one. In a bond or a structure the slab's atoms are marked (s) and the layer's (l), and z is from the slab's highest atom under the layer alone. Atoms count as bonded within 1.22 times the sum of their covalent radii plus 0.1 Å, and hollows of different stacking aren't told apart. Wavenumbers are with the slab held still, so by the reduced mass the stretch of a bond to one of its atoms is too low, by up to about half where that atom is much the lighter. The layer is held still too, so the stretch of a heavy atom's bond to one of its light atoms can be several times too low. The layer's copies are spectators, and whatever the equation names is added to them. Every structure has that same count, which stay whole on the slab but are arranged anew, and its energy is taken against the layer alone, as its own search arranged it, which needn't be the lowest way. What is added can squeeze the spectators into the rest of a small cell, which can cost more than on a wide face at this coverage. Only a metal atom that is added, bare or in a complex, may bond to spectators, and not if one of its ligands is their like. Any other bond to one counts as another species, and so as another step. Whether such a layer would form, or last at a process's temperature, isn't tested here. Each reactant and product is at its lowest found, in a cell of its own with the whole layer. But SiH2I2* was sought by landing the free molecule, so a lower form may lie behind a barrier. A path may pass through such a form, and the values still count from the given one.", "the_layer_alone_in_rev-vdW-DF2": {"copies_by_their_bonds": {"P to 1 Pt": 3, "P to 1 Si": 2, "P to 2 Si": 2}}, "search": "The learned potential PET-MAD began 18 scans and 40 guesses with the bonds half made, tried tops in 96 further arrangements of the spectators, and refined the lowest. DFT tried 1 of its lowest paths, and a lower one may exist. Moves between sites, of the spectators too, are taken to be faster than the step.", "known_errors": ["Against 15 barriers of small molecules on Ru, Rh, Ir and NiAl, derived from measurements (three are those of functionals that match molecular beams, one of them RPBE), the mean absolute error was 0.41 eV (46% of the mean size) in rev-vdW-DF2, 0.50 (55%) in r²SCAN+rVV10, 0.35 (39%) in optB88-vdW and 0.16 (18%) in RPBE. On average rev-vdW-DF2 put the 7 from the gas 0.56 eV (77%) too low, the 5 splittings on the surface 0.29 eV (31%) too low and the 3 recombinations 0.28 eV (22%) too high. In rev-vdW-DF2, 29 differences between them of over 0.2 eV (0.87 on average) were 58% off, and 86% had the right sign. So rev-vdW-DF2 missed our pass mark (0.2 eV and 25%, with differences under 50% off and 85% right in sign). RPBE met it. Trends between faces are barely tested. No measured case had a halogen, a precursor or a large ligand, or was on Mo or a silicide.", "That check is of clean faces. Among spectators only two values were checked, water's binding among O on Ru and CO's barrier to burning among O on Rh (with 0.44 of a layer, against the measured 0.5), and the mean absolute error was 0.18 eV (20% of the mean size) in rev-vdW-DF2, 0.33 (37%) in r²SCAN+rVV10, 0.18 (21%) in optB88-vdW and 0.27 (30%) in RPBE. These are too few for a pass.", "A lower arrangement may exist. A fragment that is no step's reactant has seldom had such a start.", "Of 161 random states and tops on covered faces, a search twice as long from another seed found one lower by over 0.1 eV for 29 (18%), by 1.12 eV at most, and only a higher one for 25. It found one for 1 of the 2 that had none.", "In 14 random cases with no spin in the narrower cells, VASP's r²SCAN+rVV10 gave the saddles' heights over their two ends within 0.008 eV of this program's on average (1.0% of their mean size), and 0.04 eV at worst."], "outcome": "The top is a saddle that was converged on DFT's forces, with a negative curvature along its mode. DFT relaxations from its two sides gave the structures before and after it. Those could stop at 0.05 eV/Å, so either may be a shelf and no true minimum.", "top_above_the_reactants_eV": {"covered": {"rev-vdW-DF2": 0.34, "r²SCAN+rVV10": 0.14, "optB88-vdW": 0.4, "RPBE": 0.93, "range": "0.79 eV, 175% of their mean size (0.26 eV without RPBE)"}, "clean": {"rev-vdW-DF2": 0.34, "r²SCAN+rVV10": 0.34, "optB88-vdW": 0.46, "RPBE": 0.47}}, "top_above_the_free_molecule_eV": {"covered": {"r²SCAN+rVV10": -0.36, "optB88-vdW": -0.32, "RPBE": 1.42, "signs": "differ, but only by RPBE's"}, "clean": {"rev-vdW-DF2": -0.24, "r²SCAN+rVV10": -0.3, "optB88-vdW": -0.21, "RPBE": 0.76}}, "top_above_the_products_eV": {"covered": {"r²SCAN+rVV10": 1.46, "optB88-vdW": 1.09, "RPBE": 1.23}, "clean": {"rev-vdW-DF2": 1.71, "r²SCAN+rVV10": 1.97, "optB88-vdW": 1.78, "RPBE": 1.98}}, "reaction_energy_eV": {"covered": {"rev-vdW-DF2": -0.84, "r²SCAN+rVV10": -1.32, "optB88-vdW": -0.7, "RPBE": -0.31, "range": "1.01 eV, 127% of their mean size (0.62 eV without RPBE)", "signs": "agree"}, "clean": {"rev-vdW-DF2": -1.37, "r²SCAN+rVV10": -1.63, "optB88-vdW": -1.33, "RPBE": -1.51}}, "rise_of_the_top_from_the_clean_face_eV": {"r²SCAN+rVV10": -0.06, "optB88-vdW": -0.11, "RPBE": 0.66, "signs": "differ"}, "rates": {"about": "By transition-state theory, at kT/h over the highest in free energy of the top and the two sides, with no tunnelling, diffusion or count of equivalent paths. Where two fragments meet, a constant is per site, and is to be multiplied by both coverages. The adsorbate's atoms vibrate harmonically on a rigid slab, with imaginary modes and those under 50 cm⁻¹ raised to that, which understates the entropy of what is loosely bound. They leave out the layer's own vibrations and the entropy of its arrangements.", "°C": [200, 300, 400], "forward": {"rev-vdW-DF2_zero_point_change_to_the_top_eV": -0.1, "rev-vdW-DF2_prefactor_over_the_top_at_300_°C_per_s": "1.3e+12", "log10_rate_constant_per_s": {"rev-vdW-DF2": [9.5, 10.0, 10.3], "r²SCAN+rVV10": [11.7, 11.8, 11.9], "optB88-vdW": [8.9, 9.5, 9.9], "RPBE": [3.3, 4.8, 6.0], "range": [8.4, 7.0, 5.9], "range_without_RPBE": [2.8, 2.3, 2.0]}}, "backward": {"rev-vdW-DF2_zero_point_change_to_the_top_eV": -0.09, "rev-vdW-DF2_prefactor_over_the_top_at_300_°C_per_s": "1.1e+13", "log10_rate_constant_per_s": {"rev-vdW-DF2": [1.4, 3.5, 4.9], "r²SCAN+rVV10": [-1.5, 1.1, 2.9], "optB88-vdW": [2.3, 4.2, 5.6], "RPBE": [0.8, 3.0, 4.6], "range": [3.8, 3.1, 2.7], "range_without_RPBE": [3.8, 3.1, 2.7]}}, "from_the_gas": {"about": "Of an ideal gas that is trapped at every collision, and then either leaves or takes this step, on 15 sites a nm². It assumes a free way to where the path begins, which may be a ready hole in the layer, so the real chance may be orders of magnitude lower.", "collisions_per_site_and_s_at_10_Pa": [4800.0, 4400.0, 4000.0], "log10_chance_per_collision_if_the_way_in_is_free": {"rev-vdW-DF2": [-2.6, -2.9, -3.0], "r²SCAN+rVV10": [-0.6, -1.1, -1.5], "optB88-vdW": [-1.0, -1.5, -1.8], "RPBE": [-19.4, -16.8, -14.8], "range": [18.8, 15.7, 13.3], "range_without_RPBE": [2.0, 1.8, 1.5]}}}, "in_rev-vdW-DF2": {"apart": {"SiH2I2*": "it lies clear of the slab", "H*": "H to 1 Si", "SiHI2*": "I to 1 Si; Si to 1 Si"}, "along_the_path": {"before": {"eV_against_the_top_on_the_structures_mesh": -0.35, "parting_Si2–H3_Å": 1.5, "bonded": "it lies clear of the slab"}, "top": {"eV_against_the_top_on_the_structures_mesh": 0.0, "parting_Si2–H3_Å": 1.71, "bonded": "Si to 1 Si; H to 1 Si"}, "after": {"eV_against_the_top_on_the_structures_mesh": -0.86, "parting_Si2–H3_Å": 3.36, "bonded": "Si to 1 Si; H to 1 Si"}}, "at_the_top": {"bonds_to_the_slab_Å": {"Si2–Si(s)": [2.86], "H3–Si(s)": [1.84]}, "own_bonds_Å": {"I1–Si2": 2.54, "Si2–H3": 1.71, "Si2–H4": 1.49, "Si2–I5": 2.48}, "bader_charge_e": -0.15, "bader_charges_e": {"I1": -0.43, "Si2": 1.74, "H3": -0.44, "H4": -0.59, "I5": -0.43}, "work_function_eV": {"the_layer_alone": 5.49, "with_it": 5.41}, "wavenumbers_cm-1": "203i 25 40 54 58 83 143 194 322 387 625 726 773 941 2169", "to_the_nearest_spectators_Å": ["H4–F(l) 2.35", "I5–F(l) 3.21", "I1–F(l) 3.26"], "structure_Å": "I1 0.00 0.00 4.40; Si2 -1.74 -0.61 2.67; H3 -0.95 0.27 1.44; H4 -1.70 -2.09 2.86; I5 -3.77 0.28 3.78; Si(s) -2.64 -1.39 0.06; Si(s) -0.37 0.85 -0.21; F(l) -0.77 -4.11 2.10; F(l) -3.04 2.73 1.84; F(l) 1.75 -0.68 1.73"}}, "notes": ["SiH2I2* is bound differently on the clean face (I to 1 Si), so the two faces' values are of unlike states.", "In RPBE the reactant lies above the free molecule at this structure, so barriers and rates from that state mean little there."], "doubts": ["Some of these results are doubtful; see the notes after them."], "notes_on_the_results": {"doubts": ["H*, with the layer, moves an atom of the slab by about 1.25 Å, so it doesn't simply lie on the face as that was cut.", "In rev-vdW-DF2 1 of 5 starts of SiHI2* didn't stay as they were. The lowest of those bonded to a spectator, or changed or pushed off one, 0.33 eV above the given state."]}, "run_times": ["a search for a fragment's layers with the learned potential PET-MAD (144 atoms): 4,446 s on 16 vCPUs (AMD EPYC).", "anneals by molecular dynamics, and relaxations with a learned potential, and not DFT (124 atoms): 162 s on one shared H100.", "relaxations with a learned potential, and not DFT (124 atoms): 2 s on one shared H100.", "rev-vdW-DF2 relaxation of a slab in our DFT code, 5 runs (124 atoms): 294 to 1,782 s each on 16 vCPUs (AMD EPYC, Intel Xeon).", "rev-vdW-DF2 single point on a slab in our DFT code, with a search for lower electronic states, 6 runs (124 to 129 atoms): 66 to 635 s each on 16 vCPUs (AMD EPYC, Intel Xeon).", "a search for a fragment's poses with the learned potential PET-MAD (101 atoms): 768 s on 16 vCPUs (AMD EPYC).", "a search for a step's saddles with the learned potential PET-MAD, 2 runs (101 to 129 atoms): 1,812 to 3,107 s each on 16 vCPUs (AMD EPYC).", "a search for a fragment's poses among spectators with the learned potential PET-MAD (129 atoms): 1,055 s on 16 vCPUs (AMD EPYC).", "rev-vdW-DF2 search for a saddle and its ends in our DFT code, with the learned potential PET-MAD choosing the steps (129 atoms): 1,148 s on 16 vCPUs (Intel Xeon).", "r²SCAN+rVV10 single point on a slab in our DFT code, with a search for lower electronic states, 3 runs (124 to 129 atoms): 268 to 662 s each on 16 vCPUs (Intel Xeon).", "optB88-vdW single point on a slab in our DFT code, with a search for lower electronic states, 3 runs (124 to 129 atoms): 84 to 142 s each on 16 vCPUs (Intel Xeon).", "RPBE single point on a slab in our DFT code, with a search for lower electronic states, 3 runs (124 to 129 atoms): 39 to 131 s each on 16 vCPUs (AMD EPYC, Intel Xeon).", "rev-vdW-DF2 force constants of an adsorbate by finite differences in our DFT code (129 atoms): 1,267 s on 16 vCPUs (Intel Xeon)."]}